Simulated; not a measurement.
{"formula": "ZrSn3", "space_group": "Cmcm", "property": "optical response and colour of a metal", "method": {"name": "r²SCAN", "program": "dft", "known_error": "In our tests on 21 metals, its reflectance near 633 nm missed the measured one by 4 percentage points in the median, but by 19 to 28 in copper, TiN and AuAl₂, and in an earlier test by 38 in VN."}, "notes": ["The spectrum is that of independent particles, without local fields or spin–orbit coupling. The free electrons' damping isn't calculated, but taken as 0.1 eV. The transitions between bands are smeared by 0.1 eV, and their lifetimes, which would smooth peaks and dips, are left out.", "A reflectance is a flat surface's at normal incidence, and the colour is that of its mirror reflection in daylight. They and ε are means over polarisations. The film is free-standing and has that mean ε, and the sunlight is AM1.5G. The sphere is far smaller than the wavelength, and a value for a range is a mean over photon energy.", "The lowest plasmon is taken as the first energy at which ε₁ rises through zero with an ε₂ under 2, or under 5 if that zero is sharp. The strongest peak of energy loss can lie far higher. Over 8 eV ε₁ often grazes zero, so the plasmon can be many eV wide, and another zero could have counted. Its energy hasn't been tested against measurement.", "The remaining notes are on the crystal's structure and ground state.", "r²SCAN puts grey tin, the reference for Sn, about 0.1 eV per atom too far below white tin, the metal (against the real difference in Mehl et al., arXiv:2010.07168). So a metal's formation energy can be about 0.1 eV too high for each Sn atom, as our fit to measured intermetallics also finds, with a wide scatter. That changes its energy above the hull only where elemental Sn is a competing phase."], "values": {"unscreened_plasma_energy_of_free_electrons_eV": 3.61, "least_unscreened_plasma_energy_over_polarisations_eV": 2.3, "polarisation_of_plasmon_and_onset": "along c", "lowest_plasmon_eV": 14.85, "interband_onset_eV": null, "reflectance_percent": {"450 nm": 59, "550 nm": 61, "633 nm": 62, "650 nm": 62}, "permittivity_at_633_nm": {"ε1": -0.24, "ε2": 33}, "interband_ε2": {"0.5 eV": 103, "0.75 eV": 55, "1 eV": 43, "1.25 eV": 37, "1.5 eV": 33, "2 eV": 32, "3 eV": 20, "5 eV": 9.0}, "plasmonic_quality_−ε1/ε2_at_633_nm": 0.01, "colour_CIELAB": {"L*": 83, "a*": -1, "b*": 2, "C*": 2}, "sunlight_absorbed_by_an_opaque_piece_percent": 36, "daylight_through_a_10_nm_film_percent": 14, "width_of_hyperbolic_range_eV": 0.0, "absorption_of_a_small_sphere_in_water_um2_per_um3": {"400 to 700 nm": 11, "700 to 1350 nm": 3.6}, "mean_interband_ε2_from_800_to_2500_nm": 49}, "structure": {"cell": {"a": 4.249, "b": 21.3, "c": 4.291}, "sites": [["Zr", "4c", 0, 0.0787, 0.25], ["Sn", "4c", 0, 0.4521, 0.25], ["Sn", "4c", 0, 0.6824, 0.25], ["Sn", "4c", 0, 0.818, 0.25]], "relaxed_in": "r²SCAN", "starting_structure": "a calculated one from the Alexandria database"}, "ground_state": {"method": "r²SCAN", "program": "dft", "energy_above_hull_meV_per_atom": 91, "magnetic_order": "none"}, "notes_on_the_results": {"notes": ["The free electrons' plasma energy is 3.61 eV (3.9 along a, 2.3 along b and 4.3 along c). The plasmon is given for light polarised along c, where the crystal conducts best. That polarisation's ε₁ first rises through zero at 2.12 eV, but with an ε₂ of 24 that is too damped to count as a plasmon. The lowest zero that is sharp, or has little loss, is the plasmon at 14.85 eV.", "For light polarised along c, the ε₂ of the transitions between bands is already over 1 at 0.3 eV, the lowest energy that is looked at, so no onset is given. A clear window, in which it stays under 1 just above the plasmon, is looked for only where the plasmon lies under 5 eV.", "At 633 nm, by axis, ε is −9.0 + 32i along a, 9.8 + 41i along b and −1.6 + 25i along c. Depending on the polarisation, it reflects 66% along a, 62% along b and 59% along c, a contrast of 8 points by the unrounded values.", "The absorption of a small sphere of it in water has no strong, clear peak between 0.5 and 5 eV, but rises to 48 μm² per μm³ by 5 eV. The sphere's plasmon needs ε₁ near −3.5 and a small ε₂.", "From 0.3 eV, the lowest energy that is looked at, to 2.31 eV, ε₁ is negative for one polarisation and positive for another. But to count as hyperbolic it has to be larger in size than ε₂ in both, and no such range is 0.05 eV wide. Within that stretch it comes nearest at 0.87 eV, where ε is −31 + 50i along a, 24 + 39i along b and −14 + 52i along c."]}, "run_times": {"this_property": ["r²SCAN single point with independent-particle optics (8 atoms, 280 k-points, 120 bands, k·p interpolation between the k-points): 1.8 min on 4 vCPUs (Intel Xeon)."]}}